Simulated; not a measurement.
{"formula": "NpFe", "space_group": "Fd-3m", "property": "magnetic ground state among collinear orders", "method": {"name": "r²SCAN", "program": "dft", "known_error": "On compounds of Ce, Yb and the actinides in our tests, it told rightly whether a magnet has a net moment or is an antiferromagnet in 29 of 41, and gave moments to 30 of 43 that have no magnetic order."}, "notes": ["The moments are spins alone, and a site's is that within a sphere whose radius is about 0.4 of its atom's shortest bond.", "The values with spin–orbit coupling rest on a further run, with no atom moved and the spins started along c. All the others leave it out. A small change in an actinide's spin doesn't show that the coupling matters little.", "The polarisation is averaged over about 0.1 eV.", "Moments that are too large can reverse the polarisation's sign, as they do in iron.", "r²SCAN puts the magnetic metals Cr, Fe and Co too low in energy beside many of their compounds, so one that has been made can seem unstable, most of all where that element is among its competing phases.", "A partly filled 5f shell has several states in r²SCAN, and a calculation can end in one that is up to 0.1 eV per atom above the lowest, with another gap and another ranking of the magnetic orders. In our tests, r²SCAN's volumes for metals with moments on uranium, plutonium or americium ran from 6% too small to 15% too large.", "The moments on neptunium are the spins alone, without the orbital moment, which opposes the spin and is usually as large or larger. The real moments on neptunium, and their order, may be quite different, and in many such metals they vanish.", "In our tests r²SCAN made most magnetic metals' net moments too large, a few by over half. A weak moment can be several times too large, and even a large one may not be real."], "caution": "Some of these results are doubtful; see the notes after them.", "structure": {"origin_choice": 2, "cell": {"a": 6.307}, "sites": [["Np", "8a", 0.125, 0.125, 0.125], ["Fe", "8b", 0.375, 0.375, 0.375]], "relaxed_in": "r²SCAN", "starting_structure": "a calculated one from the Alexandria database"}, "values": {"magnetic_order": "ferrimagnetic", "kind_of_order_is_decided_in_this_method": true, "net_moment_μB_per_formula_unit": 1.04, "magnetisation_T": 0.39, "site_moments_μB": {"Np": 2.93, "Fe": -2.43}, "spin_polarisation_at_fermi_level_percent": 75, "with_spin_orbit": {"sizes_of_spin_moments_μB": {"Np": 2.77, "Fe": 2.35}, "net_spin_moment_μB_per_formula_unit": 0.96}, "without_it_on_the_same_k_points": {"sizes_of_spin_moments_μB": {"Np": 2.93, "Fe": 2.43}, "net_spin_moment_μB_per_formula_unit": 1.04}, "list_of_orders": [{"order": "the ground state's order (spins opposed in none of the Np–Np pairs at 2.73 Å and all of the Fe–Np pairs at 2.73 Å)", "energy_meV_per_magnetic_atom": 0}, {"order": "spins opposed in all of the Np–Np pairs at 2.73 Å and half of the Fe–Np pairs at 2.73 Å (1.7 to 2.5 μB on Np)", "energy_meV_per_magnetic_atom": 158}, {"order": "spins opposed in 3/4 of the Np–Np pairs at 2.73 Å and 3/4 of the Fe–Np pairs at 2.73 Å (2.2 μB on Np)", "energy_meV_per_magnetic_atom": 179}]}, "ground_state": {"method": "r²SCAN", "program": "dft", "energy_above_hull_meV_per_atom": 29}, "notes_on_the_results": {"notes": ["By their coarse meshes of k-points, the list's energies can be several meV off.", "Spins are opposed in all of the Fe–Np pairs at 2.73 Å and in none of the Np–Np pairs at 2.73 Å.", "This is the lowest state found from 13 collinear starts. The list's distances and energies, per Np or Fe atom, are from rougher runs with fewer k-points, on the structure relaxed from parallel spins. Some spins of a parallel start turned over by themselves, so there is no relaxed parallel state to compare with. The list leaves out further states, from +193 up.", "It isn't a half-metal: the minority spin has a gap of 0.43 eV, but the Fermi level lies 0.14 eV below it. DFT can miss strong correlation in the 5f bands of neptunium, so the real states at the Fermi level may be quite different."]}}